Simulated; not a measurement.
{"formula": "InPS4", "space_group": "C222_1", "property": "relaxed structure and formation energy", "method": {"name": "r²SCAN+rVV10", "program": "dft"}, "notes": ["A learned potential took the relaxation's first steps, and DFT finished it. No distortion of lower symmetry was looked for, except any that an order of spins or orbitals brings, so the crystal may be unstable against one.", "The hull is built from a list of measured and predicted phases of these elements, in the same method. Most of those were relaxed by a learned potential and then loosely by DFT, which in a few left the potential's cell as it was.", "A label such as S1 counts that element's sites, in the structure's order.", "The formation energy is relative to fcc In, black P (measured enthalpies usually start from red P or else from white P, which lies higher) and orthorhombic S₈.", "The gap in r²SCAN+rVV10 is typically 20 to 30% too narrow, by our tests."], "structure": {"cell": {"a": 8.248, "b": 8.403, "c": 8.214}, "sites": [["In", "4b", 0, 0.1883, 0.25], ["P", "4a", 0.339, 0, 0], ["S", "8c", 0.0215, 0.2983, 0.5264], ["S", "8c", 0.2138, 0.0294, 0.788]], "relaxed_in": "r²SCAN+rVV10", "before_relaxation": {"source": "a calculated one from the Alexandria database", "space_group": "C222_1", "cell": {"a": 8.522, "b": 8.563, "c": 8.463}, "sites": [["In", "4b", 0, 0.1934, 0.25], ["P", "4a", 0.3282, 0, 0], ["S", "8c", 0.0356, 0.3005, 0.5207], ["S", "8c", 0.2059, 0.0248, 0.7932]]}}, "values": {"formation_energy_eV_per_atom": -0.456, "energy_above_hull_meV_per_atom": 37, "cohesive_energy_eV_per_atom": 3.54, "band_gap_eV": 2.34, "gap_is_direct": true, "least_direct_gap_eV": 2.34, "density_g_per_cm3": 3.2, "volume_Å3_per_atom": 23.72, "magnetic_order": "none", "dimensions_of_bonding": 3, "is_polar": false, "nearest_neighbours_Å": {"P–S": 2.04, "In–S": 2.46}, "neighbours": {"In": "6 S (2 at 2.46, 2 at 2.56 and 2 at 3.36 Å)", "P": "4 S (2 at 2.04 and 2 at 2.06 Å)", "S1": "1 P at 2.06 Å and 1 In at 2.46 Å (P–S–In 105°)", "S2": "1 P at 2.04 Å and 2 In at 2.56 and 3.36 Å"}, "shortest_distances_of_other_pairs_Å": {"In–P": 3.58}, "lowest_mixture_of_other_formulas": [{"formula": "In4(P2S6)3", "space_group": "P2_1/c", "share_of_atoms": 0.778, "formation_energy_eV_per_atom": -0.495, "structure_is_from": "the Materials Project"}, {"formula": "In2S3", "space_group": "I4_1/amd", "share_of_atoms": 0.139, "formation_energy_eV_per_atom": -0.772, "structure_is_from": "the Materials Project"}, {"formula": "S", "share_of_atoms": 0.083}], "energy_above_that_mixture_meV_per_atom": 37}, "measured": ["Measured on InPS4 (I-4): band gap 3.44 eV.", "Measured on InPS4 (tetragonal, I-4): density 3.177 g/cm³ (calculated from X-ray cell).", "Measured on InPS4 (tetragonal, I-4): density 3.16 g/cm³.", "Measured on InPS4 (I-4): volume 23.87 Å³/atom (diffraction)."], "notes_on_the_results": {"notes": ["Through its 6 S, In shares edges with 2 P, and corners with 4 In (In–S–In 168°) and 2 P. Through its 4 S, P shares edges with 2 In, and corners with 2 In.", "Another structure of this formula, a measured one (COD 2106498) in space group I-4, lies 36 meV per atom below the crystal. That structure has a formation energy of −0.492 eV per atom and 24.1 Å³ per atom, and is listed with 6 atoms in its primitive cell. On its own mesh of k-points, that structure's gap is 2.9 eV in r²SCAN+rVV10.", "No moments survive from a start with parallel spins.", "The band gap is direct, at Γ."], "on_the_method": {"known_error": "On compounds with a large volume per atom in our tests, it missed measured formation enthalpies by 0.06 eV per atom and volumes by 1.7% on average. Its competing phases and elements may have used any of our builds. Put on one zero, their energies agreed within 0.13 meV per atom in nine of ten, but about one magnetic run in fifty ended in another state."}}, "run_times": {"relaxation_and_ground_state": ["The learned potential PET-MAD, first guess at the structure, which DFT may not use (12 atoms): 11 s on 4 vCPUs (AMD EPYC).", "r²SCAN+rVV10 single point, 2 runs (12 atoms): 10 s (150 k-points) and 16 s (32 k-points, spin-polarised) on 4 vCPUs (AMD EPYC).", "r²SCAN+rVV10 relaxation (12 atoms, 32 k-points, 8 steps): 13 s on 4 vCPUs (AMD EPYC).", "r²SCAN+rVV10 single point with band energies (12 atoms, 32 k-points, bands at 58 k-points): 9 s on 16 vCPUs (Intel Xeon).", "r²SCAN+rVV10 single point with band energies (12 atoms, 32 k-points, bands at 4 k-points): 5 s on 4 vCPUs (AMD EPYC).", "Together these used 6.1 vCPU-minutes."]}}